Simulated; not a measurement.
{"formula": "CuAuF5", "space_group": "P-1", "property": "surface energy and band edges", "of": {"face": "(0 1 0)", "termination": "half a plane of Au, with F at 0.64 Å beneath it as cut"}, "method": {"name": "r²SCAN on a slab, with HSE06 for the band edges that are marked so", "program": "dft", "known_error": "Magnets with a gap are untested, and on ten faces of other crystals ionisation energies were on average 0.8 eV too low in r²SCAN and 0.4 eV off in HSE06, and up to 1.7 and 1.1 too low."}, "notes": ["The slab was started in the crystal's magnetic order, and no other was tried at the face.", "The band edges are the crystal's own, and leave out the face's states in the gap.", "The moments are sizes, for each element's outermost atoms, however deep those lie. Each is within a sphere whose radius is about 0.4 of its atom's shortest bond, so a change in that bond at the face changes the value by that alone.", "The cut leaves half of one plane on each side, and a face that ends in a whole plane can have very different values.", "The cut breaks 9.9 Au–F (1.94 to 1.95 Å) bonds per nm², for the two new faces together.", "The slab's atoms weren't shaken in DFT, so any distortion that orders the orbitals at the face may have been missed. In our tests with a U on six faces whose ions have a choice of orbitals, shaking lowered two surface energies, by 12 and 23%.", "The slab is bare and stoichiometric. A learned potential (PET-OMat) chose its cut and starting positions, from which r²SCAN relaxed it, with its middle held. A reconstruction may have been missed.", "The values leave out spin–orbit coupling.", "The remaining notes are on the crystal's structure and ground state.", "r²SCAN can choose the wrong magnetic order, or give one to a crystal that really has none."], "caution": "Some of these results are doubtful; see the notes after them.", "values": {"surface_energy_J_per_m2": 0.18, "ionisation_energy_eV": 7.61, "electron_affinity_eV": 6.82, "ionisation_energy_hse06_eV": 9.3, "electron_affinity_hse06_eV": 6.05, "gap_at_face_eV": 0.54, "filled_surface_states_above_valence_top_eV": 0.25, "tensile_surface_stress_averaged_over_directions_N_per_m": 0.6, "outer_atoms_move_out_from_slab_middle_A": {"Au": -0.89}, "moment_within_spheres_of_topmost_atoms_μB": {"Cu": 0.75}, "their_moment_within_spheres_in_the_crystal_μB": {"Cu": 0.75}}, "structure": {"cell": {"a": 3.718, "b": 4.991, "c": 5.494, "alpha": 89.95, "beta": 83.06, "gamma": 71.27}, "sites": [["Cu", "1a", 0, 0, 0], ["Au", "1g", 0, 0.5, 0.5], ["F", "1d", 0.5, 0, 0], ["F", "2i", 0.1414, 0.6356, 0.1831], ["F", "2i", 0.1768, 0.7737, 0.6598]], "relaxed_in": "r²SCAN", "starting_structure": "a measured one from the Crystallography Open Database", "slab": {"atoms": 70, "thickness_A": 23.6, "surface_cell": {"a": 6.25, "b": 7.0, "gamma": 112.0}}}, "ground_state": {"method": "r²SCAN", "program": "dft", "energy_above_hull_meV_per_atom": 0, "magnetic_order": "antiferromagnetic"}, "notes_on_the_results": {"notes": ["Relaxing forms new Au–F bonds of 1.92 Å in place of severed ones.", "It moves Au atoms by up to 1.6 Å, so the values are of a face that has rearranged, and may no longer end as it was cut.", "The remaining notes are on the crystal's structure and ground state.", "Without a U, the gap in r²SCAN of a compound with moments on an open d shell can be several times too narrow."]}, "run_times": {"this_property": ["The learned potential PET-OMat, first guess at the structure, which DFT may not use (14 atoms): 8 s on 4 vCPUs (AMD EPYC).", "The learned potential PET-OMat, screening and relaxations of candidate slabs, 4 runs: from 63 s (at most 96 atoms, 1 face) to 7.3 min (at most 96 atoms, 13 faces) on 16 vCPUs (AMD EPYC), summing to 13 min.", "r²SCAN relaxation in a fixed cell, 6 runs (spin-polarised, cell with vacuum): from 57 s (42 atoms, 9 k-points, 5 steps) to 3.3 min (70 atoms, 16 k-points, 5 steps) on 16 vCPUs (AMD EPYC), summing to 10 min.", "r²SCAN single point, 12 runs (spin-polarised): from 12 s (14 atoms, 160 k-points) to 2.8 min (70 atoms, 25 k-points, cell with vacuum) on 16 vCPUs (AMD EPYC), summing to 11 min.", "r²SCAN single point with band energies, 4 runs (spin-polarised): from 11 s (14 atoms, 120 k-points, bands at 1 k-point) to 5.0 min (70 atoms, 25 k-points, bands at 20 k-points, cell with vacuum) on 16 vCPUs (AMD EPYC), summing to 10 min.", "r²SCAN single point with band energies (14 atoms, 36 k-points, bands at 1 k-point, spin-polarised): 14 s on 4 vCPUs (AMD EPYC).", "HSE06 single point with band energies (14 atoms, 36 k-points, bands at 1 k-point, spin-polarised): 33 s on 16 vCPUs (AMD EPYC).", "HSE06 single point, 3 runs (42 atoms, 9 k-points, spin-polarised, cell with vacuum): 43 to 56 min each on 16 vCPUs (AMD EPYC), summing to 2.4 h.", "Together these used 51 vCPU-hours.", "These runs were for 3 cuts of its faces together."]}}